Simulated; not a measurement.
{"formula": "CsRb3Mg2Pb2", "space_group": "Pm", "property": "orbital make-up of the electronic states", "method": {"name": "r²SCAN, with Löwdin's projections of the states", "program": "our DFT code", "known_error": "In our tests on 61 crystals, our DFT code and VASP agreed within 0.05 eV on a centre and 1 point on a share nine times in ten, but another choice of orbitals often changes a share by 10 to 60% of itself, and typically moves a centre by 0.1 eV, or by 0.3 for an early metal's d and 0.7 for a metal's p."}, "notes": ["Our DFT code projects the states on free atoms' orbitals, made orthogonal by Löwdin's method, and our own script averages over energy, so counts and shares are approximate.", "A shell's centre is the mean energy of the middle 80% of its filled states, over all its element's atoms, and its marks are the means around their 10% and 90% points. Its count includes its share of the bonds, so a formally empty shell has one too.", "Energies are from the valence-band top, and states are counted down to −17 eV. A shell may have gaps between its marks, so its centre is a mean and needn't be a level. Weight in a distant band can pull a mark far out, and the centre too.", "The shares of the highest filled and the lowest empty state are means over any states that are degenerate with them. Those within 0.3 eV can differ, since a flatter band nearby can outweigh that state.", "The empty d shell of Cs isn't projected on, so the other atoms' shares take in part of that weight.", "These states are calculated without spin–orbit coupling, which would split Cs 5p, Pb 6p and Rb 4p, and could mix or swap the make-up of the band edges.", "The remaining notes are on the crystal's structure and ground state.", "The ground state's two gaps alone don't show whether spin–orbit coupling has inverted the bands.", "Without spin–orbit coupling, the gap in r²SCAN of a compound of Pb, Bi or Po can be far wider than the real one, as it is in PbTe and Bi₂Te₃."], "caution": "Some of these results are doubtful; see the notes after them.", "structure": {"cell": {"a": 7.346, "b": 6.807, "c": 7.539, "beta": 104.95}, "sites": [["Cs", "1a", 0, 0, 0], ["Rb", "1a", 0.3431, 0, 0.6662], ["Rb", "1b", 0.0752, 0.5, 0.3847], ["Rb", "1b", 0.7312, 0.5, 0.7202], ["Mg", "2c", 0.5408, 0.25, 0.1947], ["Pb", "1a", 0.7812, 0, 0.4529], ["Pb", "1b", 0.2948, 0.5, 0.9408]], "relaxed_in": "r²SCAN", "starting_structure": "a calculated one from the Open Quantum Materials Database"}, "values": {"filled_shells": {"Cs 5p": {"electrons_per_atom": 6.0, "centre_eV": -10.0, "lower_mark_eV": -10.0, "upper_mark_eV": -9.9}, "Rb 4p": {"electrons_per_atom": 6.0, "centre_eV": -12.66, "lower_mark_eV": -12.8, "upper_mark_eV": -12.5}, "Pb 6s": {"electrons_per_atom": 1.8, "centre_eV": -7.83, "lower_mark_eV": -8.0, "upper_mark_eV": -6.1}, "Pb 6p": {"electrons_per_atom": 4.0, "centre_eV": -0.75, "lower_mark_eV": -2.3, "upper_mark_eV": -0.2}}, "shares_within_0.3_eV_of_the_valence_band_top_percent": {"Pb 6p": 84, "the rest": 16}, "shares_within_0.3_eV_of_the_conduction_band_bottom_percent": {"Pb 6p": 22, "Pb 6s": 11, "the rest": 67}, "shares_of_the_highest_filled_state_percent": {"Pb 6p": 88, "the rest": 12}, "shares_of_the_lowest_empty_state_percent": {"Pb 6s": 17, "Pb 6p": 16, "the rest": 67}}, "ground_state": {"method": "r²SCAN", "program": "our DFT code", "energy_above_hull_meV_per_atom": 3, "magnetic_order": "none"}, "notes_on_the_results": {"notes": ["The highest energy at which Cs 5p holds most of the states is −9.94 eV, and the next band begins 1.85 eV above that. The highest energy at which Rb 4p holds most of the states is −12.49 eV, and the next band begins 2.40 eV above that.", "At the conduction-band bottom the band is so light that few k-points lie near it, so the shares within 0.3 eV of it may be off by 10 points.", "The rest of the states lies in shells that aren't named, such as most elements' outer s, or in no orbital, as between the atoms. At the conduction-band bottom it is so large that the named shells are a poor description. Most metals' empty p shells aren't projected on, so their neighbours' counts and shares take in part of that weight."]}, "run_times": {"this_property": ["Our DFT code, r²SCAN single point with density of states (8 atoms, 80 k-points, 8×8×8 k-mesh for the density of states): 27 s on 16 vCPUs (AMD EPYC)."]}}